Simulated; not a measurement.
{"formula": "Mg2InSbN4", "space_group": "Pmn2_1", "property": "point defect", "of": {"defect": "interstitial H"}, "method": {"name": "r²SCAN supercell at one k-point, searched from several starting structures in PBEsol, corrected for its size, and set against HSE06's band edges", "program": "VASP 6.6.1, with our DFT code for the band edges and the permittivity, and pydefect 0.10.1 for the correction", "known_error": "Hydrogen's levels were 0.07 eV from measured ones on average in eight semiconductors; formation energies were 0.5 eV off for Schottky and Frenkel pairs, nearly all in halides, and a like calculation of neutral oxygen vacancies was 0.8 eV off."}, "notes": ["Charges from +1 to −1 were calculated, in a supercell of 64 atoms whose images lie 10.6 Å apart. There, at one mean-value k-point, away from Γ, VASP relaxed eleven defect structures with PBEsol, and then, with r²SCAN, the best at each charge that the defect held. A relaxation stops, often at its first step in the second functional, once it is predicted to gain under 4 meV more in the first or 8 meV in the second, and that gain is counted. One that runs out of steps may have up to 50 meV left. The size correction (after Kumagai and Oba) uses a static permittivity of 8.4 to 10.4 by axis.", "Only its likeliest places were calculated, so a lower one may have been missed. Only the nearest neighbours are listed, so longer bonds may be left out.", "The remaining notes are on the crystal's structure and ground state.", "The gap in r²SCAN is typically 20 to 30% too narrow, by our tests."], "caution": "Some of these results are doubtful; see the notes after them.", "structure": {"cell": {"a": 6.831, "b": 5.943, "c": 5.486}, "sites": [["Mg", "4b", 0.2492, 0.167, 0], ["In", "2a", 0, 0.3351, 0.4989], ["Sb", "2a", 0, 0.6701, 0.9952], ["N", "2a", 0, 0.349, 0.1022], ["N", "2a", 0, 0.6779, 0.632], ["N", "4b", 0.2355, 0.8337, 0.1177]], "relaxed_in": "r²SCAN", "starting_structure": "a calculated one from the Alexandria database"}, "values": {"host_band_gap_eV": 2.24, "stable_charges": [1, 0], "transition_levels": [{"charges": "+1/0", "above_valence_band_eV": 2.21, "below_conduction_band_eV": 0.03, "kind": "shallow donor"}], "formation_energy_with_fermi_level_at_valence_band_top_eV": {"+1": -0.79, "0": 1.43}, "formation_energy_with_fermi_level_in_mid_gap_eV": 0.34, "growth_for_these_energies": {"favours_the_defect": "most", "chemical_potentials_from_elements_at_0_K_eV": {"H": -0.71}, "in_equilibrium_with": ["H₂ gas at 1000 K and 1 bar"]}}, "ground_state": {"method": "r²SCAN", "program": "our DFT code", "energy_above_hull_meV_per_atom": 7, "magnetic_order": "none"}, "notes_on_the_results": {"notes": ["Aligned by the mean electrostatic potential, HSE06's valence-band top lies 0.54 eV below r²SCAN's, and its conduction-band bottom 0.16 eV above r²SCAN's, whose gap is 1.55 eV with the supercell's settings. These values leave out spin–orbit coupling, which hardly changes the ground state's gap. Unless it is said below, a deep level stays put while those edges move, so its depth changes by that edge's shift.", "The level (+1/0) is shallow: no deeper state of its electron was found by a search that began in PBEsol, and a hydrogen-like model with a calculated band mass of 0.18 free-electron masses binds it by roughly 0.028 eV.", "At a charge of +1, it has 1 N at 1.04 Å.", "With the Fermi level at the valence-band top, the formation energy is 4.78 eV at a charge of −1. By these runs that charge is never stable, and in a larger cell the defect may not keep it.", "H₂ is taken as no richer than at 1000 K and 1 bar, and all else is at 0 K. With the Fermi level less than 0.79 eV above the valence-band top its energy is below zero, so it would form until it had pushed the Fermi level back."]}, "run_times": {"this_property": ["Our DFT code, r²SCAN single point (16 atoms, 48 k-points): 11 s on 4 vCPUs (AMD EPYC).", "Our DFT code, HSE06 single point (16 atoms, 54 k-points): 61 s on 16 vCPUs (AMD EPYC).", "Our DFT code, r²SCAN single point with band energies (16 atoms, 108 k-points, bands at 4 k-points): 18 s on 4 vCPUs (AMD EPYC).", "Our DFT code, r²SCAN DFPT Γ-point phonons, permittivity and Born charges with their ground state (16 atoms, 72 k-points, 336-point k-mesh for the density and further k-points of its own for the field's response): 2.9 min on 16 vCPUs (AMD EPYC).", "pydefect, finite-size charge corrections, 11 runs: 2 to 3 s each on 4 vCPUs (AMD EPYC), summing to 24 s.", "Its runs, timed or not, include those on the perfect crystal, and any on an element, but not those behind its hull of competing phases."]}}